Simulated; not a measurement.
{"formula": "Ba5Sb3O", "space_group": "I4/mcm", "property": "orbital make-up of the electronic states", "method": {"name": "r²SCAN+rVV10, with Löwdin's projections of the states", "program": "our DFT code", "known_error": "In our tests on 61 crystals, our DFT code and VASP agreed within 0.05 eV on a centre and 1 point on a share nine times in ten, but another choice of orbitals often changes a share by 10 to 60% of itself, and typically moves a centre by 0.1 eV, or by 0.3 for an early metal's d and 0.7 for a metal's p."}, "notes": ["Our DFT code projects the states on free atoms' orbitals, made orthogonal by Löwdin's method, and our own script averages over energy, so counts and shares are approximate.", "A shell's centre is the mean energy of the middle 80% of its filled states, over all its element's atoms, and its marks are the means around their 10% and 90% points. Its count includes its share of the bonds, so a formally empty shell has one too.", "What a shell has below the lowest energy that is counted, as in the 2s bands of N, O and F, is left out, so its count can be short.", "Energies are from the valence-band top, and states are counted down to −12 eV, or −17 for Ba 5p and Sb 5s. A shell may have gaps between its marks, so its centre is a mean and needn't be a level. Weight in a distant band can pull a mark far out, and the centre too.", "The shares of the highest filled and the lowest empty state are means over any states that are degenerate with them. Those within 0.3 eV can differ, since a flatter band nearby can outweigh that state.", "The rest of the states lies in shells that aren't named, such as most elements' outer s, or in no orbital, as between the atoms. Most metals' empty p shells aren't projected on, so their neighbours' counts and shares take in part of that weight.", "The empty d shell of Ba is projected on for the shares, and not for the counts.", "The d shell of Ba is wide enough to take in part of the neighbours' states, so its weight in the filled states can be too high.", "These states are calculated without spin–orbit coupling, which would split Ba 5p and Sb 5p.", "The remaining notes are on the crystal's structure and ground state.", "r²SCAN+rVV10 can choose the wrong magnetic order, or give one to a crystal that really has none."], "caution": "The crystal's structure or ground state is in some doubt; see the notes after the results.", "structure": {"cell": {"a": 9.148, "c": 15.835}, "sites": [["Ba", "4c", 0, 0, 0], ["Ba", "16l", 0.1528, 0.6528, 0.1529], ["Sb", "4a", 0, 0, 0.25], ["Sb", "8h", 0.3648, 0.8648, 0], ["O", "4b", 0, 0.5, 0.25]], "relaxed_in": "r²SCAN+rVV10", "starting_structure": "a calculated one from the Open Quantum Materials Database"}, "values": {"filled_shells": {"Ba 5p": {"electrons_per_atom": 5.9, "centre_eV": -13.49, "lower_mark_eV": -13.9, "upper_mark_eV": -13.0}, "Sb 5s": {"electrons_per_atom": 1.8, "centre_eV": -8.14, "lower_mark_eV": -8.7, "upper_mark_eV": -7.8}, "Sb 5p": {"electrons_per_atom": 4.7, "centre_eV": -1.29, "lower_mark_eV": -2.1, "upper_mark_eV": -0.7}, "O 2p": {"electrons_per_atom": 5.3, "centre_eV": -3.09, "lower_mark_eV": -3.2, "upper_mark_eV": -2.6}}, "shares_within_0.3_eV_of_the_valence_band_top_percent": {"Sb 5p": 60, "Ba 5d": 31, "Sb 5s": 2, "O 2p": 1, "the rest": 6}, "shares_within_0.3_eV_of_the_conduction_band_bottom_percent": {"Sb 5p": 53, "Ba 5d": 38, "Sb 5s": 2, "O 2p": 1, "the rest": 6}, "shares_of_the_highest_filled_state_percent": {"Sb 5p": 62, "Ba 5d": 29, "O 2p": 3, "Sb 5s": 2, "the rest": 4}, "shares_of_the_lowest_empty_state_percent": {"Sb 5p": 50, "Ba 5d": 40, "Sb 5s": 2, "the rest": 7}}, "ground_state": {"method": "r²SCAN+rVV10", "program": "our DFT code", "energy_above_hull_meV_per_atom": 15, "magnetic_order": "antiferromagnetic"}, "notes_on_the_results": {"notes": ["The highest energy at which Ba 5p holds most of the states is −12.53 eV, and the next band begins 3.70 eV above that.", "The remaining notes are on the crystal's structure and ground state.", "The ground state's band edges weren't searched for again with spin–orbit coupling, so its gap with that may be too wide.", "In r²SCAN+rVV10, a gap as narrow as this crystal's is often half the real one, or less."]}, "run_times": {"this_property": ["Our DFT code, r²SCAN+rVV10 single point with density of states, 2 runs (36 atoms, 3×3×3 k-mesh, 180-point k-mesh for the density of states, spin-polarised): 3.8 to 6.7 min each on 16 vCPUs (AMD EPYC).", "Of these, the runs added for the analysis of the shells (methods run: r²SCAN+rVV10) used 60 vCPU-minutes.", "Of these, the runs added for the analysis of the band edges (methods run: r²SCAN+rVV10) used 1.8 vCPU-hours.", "A calculation may also rest on runs that weren't added for it."]}}